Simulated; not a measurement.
{"material": "amorphous Zr₀.₈Hf₀.₂O₁.₂₂N₀.₅₂ on Ge", "family": "amorphous insulators on silicon, germanium and other cubic channels", "design": {"channel": "Ge", "host": "Zr", "guest": "Hf", "share": 0.2, "nitrogen": 0.3}, "what": "one cell of amorphous Zr₀.₈Hf₀.₂O₁.₂₂N₀.₅₂", "formula": "Hf7Zr28N18O43", "method": "Quenched from the melt with the learned potential PET-MAD, which also gave the vibrations, and relaxed with its cell in r²SCAN (our DFT code). The gap with vibrations is from one snapshot, so its difference from the gap at rest is noisy. A gap is at Γ. It passes over one filled level for every 20 anions, and up to as many empty ones that are spread over fewer than ten atoms. The optical permittivity is from r²SCAN in VASP.", "check_against_measurements": {"summary": "This method failed its check, against internal photoemission from one group on 12 channels and photoemission from seven groups on silicon. Between channels, a change in the insulator's conduction edge over the channel's valence edge was 0.68 eV off (root mean square), where 0.5 was allowed and predicting no change gives 0.70. A change of insulator was 0.69 eV off for electrons, against 0.64, and 0.87 for holes, against 0.92. Without silica, both were about twice as far off as predicting no change. Against internal photoemission, the conduction edges of insulators other than silica lay 0.5 eV too low on silicon, on average, and 0.5 eV too high on germanium. Barriers for holes were 0.7 eV too high on average, and Al₂O₃'s and HfO₂'s on silicon 0.9 to 2.3 eV too high. Nine of the alloy channels weren't compared, SiGe among them. The channel's gap, which the barrier for electrons subtracts, is unchecked, as are the density, the permittivity and the bonds.", "properties": {}}, "caveats": ["By our own rule, a cell is partly crystallised if its cations' strongest Bragg peak is over half a perfect crystal's. Glassy ones have 0.15 to 0.4 of it, and some lie between.", "The hybrid's gaps of these glasses can miss those of real films by about 2 eV either way. Silica's is 9.9 eV against a measured 8.9 (Afanas'ev and Stesmans, 2000)."], "quench_ps": 13.8, "partly_crystallised": true, "density_g_cm3": 6.156, "optical_permittivity_zz": 5.391, "gap_ev": {"r2scan": 3.02, "hse06": 3.841, "dielectric_dependent_pbe0": 4.074, "dielectric_dependent_pbe0_with_vibrations": 3.998}, "cations": {"Hf": {"anions_around": 5.857, "median_bond_angstrom": 2.113}, "Zr": {"anions_around": 6.143, "median_bond_angstrom": 2.148}}, "largest_force_left_ev_angstrom": 0.04, "structure_from_learned_potential": {"lattice_angstrom": [[10.859, 0.0, 0.0], [0.0, 10.859, 0.0], [0.0, 0.0, 10.859]], "sites_fractional": [["Hf", 0.7076, 0.1882, 0.6195], ["O", 0.4134, 0.245, 0.1138], ["N", 0.6895, 0.6535, 0.0562], ["O", 0.3752, 0.4892, 0.5309], ["Zr", 0.6473, 0.6566, 0.6122], ["Zr", 0.0605, 0.7154, 0.3752], ["Zr", 0.0227, 0.3547, 0.3802], ["Zr", 0.8721, 0.9259, 0.1307], ["O", 0.1982, 0.8448, 0.3092], ["N", 0.4381, 0.7526, 0.2234], ["N", 0.4672, 0.9559, 0.4378], ["Zr", 0.6427, 0.8847, 0.4295], ["N", 0.0133, 0.5316, 0.2809], ["O", 0.5917, 0.3201, 0.5501], ["N", 0.2919, 0.1157, 0.7544], ["Zr", 0.3131, 0.4555, 0.8771], ["Zr", 0.3621, 0.2452, 0.3015], ["O", 0.4327, 0.5487, 0.0036], ["Hf", 0.5918, 0.8183, 0.1146], ["Zr", 0.1027, 0.1171, 0.1076], ["O", 0.9971, 0.9784, 0.9979], ["O", 0.3604, 0.2112, 0.5066], ["O", 0.5614, 0.2306, 0.3044], ["O", 0.2198, 0.3632, 0.3164], ["Zr", 0.7635, 0.7455, 0.8893], ["Hf", 0.1165, 0.0028, 0.3832], ["O", 0.6082, 0.8065, 0.7668], ["O", 0.756, 0.479, 0.216], ["Zr", 0.1427, 0.179, 0.6449], ["Hf", 0.3896, 0.0274, 0.5961], ["Hf", 0.3567, 0.1826, 0.9291], ["O", 0.0525, 0.424, 0.5464], ["O", 0.5075, 0.9883, 0.166], ["O", 0.7378, 0.5293, 0.5069], ["Zr", 0.9443, 0.8354, 0.6269], ["Zr", 0.0888, 0.6707, 0.8801], ["O", 0.74, 0.0594, 0.4815], ["Zr", 0.1995, 0.9466, 0.8194], ["O", 0.5213, 0.5847, 0.7262], ["N", 0.837, 0.3025, 0.3445], ["Zr", 0.9251, 0.0738, 0.844], ["O", 0.8424, 0.8931, 0.7868], ["O", 0.5529, 0.0812, 0.6707], ["O", 0.2155, 0.025, 0.5362], ["O", 0.7115, 0.8622, 0.2609], ["Zr", 0.8461, 0.3088, 0.1345], ["Zr", 0.1409, 0.452, 0.1563], ["O", 0.7524, 0.8096, 0.5584], ["O", 0.6646, 0.3264, 0.061], ["N", 0.9922, 0.8811, 0.4552], ["O", 0.9422, 0.7651, 0.2146], ["O", 0.5241, 0.0982, 0.9445], ["Zr", 0.4292, 0.728, 0.7998], ["N", 0.7757, 0.1171, 0.1758], ["Zr", 0.8927, 0.4968, 0.6303], ["Zr", 0.1986, 0.5397, 0.6146], ["N", 0.271, 0.6147, 0.7758], ["N", 0.0537, 0.0153, 0.7187], ["O", 0.7969, 0.6266, 0.737], ["O", 0.825, 0.3302, 0.6281], ["N", 0.9942, 0.0302, 0.2373], ["O", 0.2348, 0.0489, 0.9846], ["O", 0.9524, 0.2101, 0.9908], ["O", 0.2131, 0.7969, 0.9587], ["O", 0.0904, 0.7863, 0.7422], ["Zr", 0.5885, 0.4936, 0.1099], ["N", 0.2056, 0.319, 0.9785], ["Zr", 0.636, 0.9976, 0.8322], ["Hf", 0.8796, 0.6013, 0.1405], ["Zr", 0.3247, 0.6918, 0.0768], ["N", 0.7169, 0.9091, 0.9959], ["Zr", 0.039, 0.3575, 0.8959], ["O", 0.0412, 0.2793, 0.1977], ["O", 0.2687, 0.5827, 0.2202], ["O", 0.0237, 0.5158, 0.7789], ["Zr", 0.397, 0.6114, 0.365], ["O", 0.1872, 0.5618, 0.0032], ["O", 0.9276, 0.7092, 0.9743], ["Zr", 0.4122, 0.3381, 0.6316], ["O", 0.4609, 0.7915, 0.9731], ["O", 0.3546, 0.877, 0.7154], ["N", 0.7555, 0.13, 0.7895], ["O", 0.2231, 0.6479, 0.4563], ["N", 0.5165, 0.481, 0.288], ["N", 0.2361, 0.3704, 0.7039], ["Hf", 0.8584, 0.1168, 0.3481], ["N", 0.2544, 0.0932, 0.2599], ["N", 0.9544, 0.4555, 0.0418], ["Zr", 0.3712, 0.9315, 0.2816], ["O", 0.4434, 0.3281, 0.8302], ["O", 0.9886, 0.6556, 0.5514], ["Zr", 0.5908, 0.1537, 0.1285], ["O", 0.5411, 0.7136, 0.4672], ["O", 0.0065, 0.2379, 0.7604], ["Zr", 0.6606, 0.3934, 0.3835], ["O", 0.0313, 0.1702, 0.454]]}, "structure_after_r2scan": {"lattice_angstrom": [[10.838, -0.174, 0.048], [-0.174, 10.997, -0.14], [0.048, -0.14, 10.742]], "sites_fractional": [["Hf", 0.7025, 0.1903, 0.6213], ["O", 0.4126, 0.2471, 0.1127], ["N", 0.6924, 0.6578, 0.0625], ["O", 0.3702, 0.4892, 0.5287], ["Zr", 0.6471, 0.6584, 0.612], ["Zr", 0.0702, 0.708, 0.376], ["Zr", 0.0233, 0.3466, 0.3808], ["Zr", 0.8889, 0.9021, 0.1202], ["O", 0.1985, 0.8437, 0.3025], ["N", 0.4419, 0.7583, 0.2302], ["N", 0.4709, 0.9536, 0.443], ["Zr", 0.6465, 0.8849, 0.4317], ["N", 0.0133, 0.5279, 0.2802], ["O", 0.5884, 0.3201, 0.5511], ["N", 0.2855, 0.1133, 0.7554], ["Zr", 0.3153, 0.4579, 0.8782], ["Zr", 0.3576, 0.2451, 0.3035], ["O", 0.4337, 0.5494, 0.0108], ["Hf", 0.5956, 0.8214, 0.1202], ["Zr", 0.1023, 0.1208, 0.1031], ["O", 0.0102, 0.9779, 0.9859], ["O", 0.3506, 0.2141, 0.5098], ["O", 0.5569, 0.2339, 0.3066], ["O", 0.2183, 0.3624, 0.3124], ["Zr", 0.7615, 0.7453, 0.8902], ["Hf", 0.109, 0.9966, 0.3779], ["O", 0.6061, 0.8075, 0.762], ["O", 0.7575, 0.4758, 0.2155], ["Zr", 0.1461, 0.1695, 0.6392], ["Hf", 0.387, 0.0223, 0.6014], ["Hf", 0.3598, 0.1879, 0.9275], ["O", 0.0461, 0.4223, 0.5466], ["O", 0.512, 0.9893, 0.1697], ["O", 0.7363, 0.5277, 0.5089], ["Zr", 0.9488, 0.8308, 0.6294], ["Zr", 0.0893, 0.6685, 0.8883], ["O", 0.7369, 0.0629, 0.4788], ["Zr", 0.191, 0.9469, 0.8283], ["O", 0.5168, 0.5879, 0.726], ["N", 0.8352, 0.3013, 0.3474], ["Zr", 0.9244, 0.0715, 0.8382], ["O", 0.8423, 0.8907, 0.7861], ["O", 0.548, 0.0862, 0.6747], ["O", 0.2188, 0.0212, 0.5255], ["O", 0.7255, 0.8757, 0.2612], ["Zr", 0.8444, 0.3101, 0.1292], ["Zr", 0.1421, 0.4509, 0.1556], ["O", 0.7556, 0.8093, 0.5557], ["O", 0.6622, 0.3284, 0.0576], ["N", 0.9961, 0.869, 0.4533], ["O", 0.952, 0.7572, 0.215], ["O", 0.5222, 0.0982, 0.9432], ["Zr", 0.4249, 0.7324, 0.7997], ["N", 0.7723, 0.1305, 0.1638], ["Zr", 0.8888, 0.4987, 0.631], ["Zr", 0.1933, 0.5402, 0.6176], ["N", 0.2688, 0.6161, 0.7807], ["N", 0.0534, 0.0071, 0.7108], ["O", 0.798, 0.6333, 0.735], ["O", 0.8143, 0.3379, 0.6513], ["N", 0.9878, 0.0266, 0.2288], ["O", 0.2401, 0.0549, 0.9884], ["O", 0.9562, 0.2093, 0.9836], ["O", 0.2163, 0.7974, 0.9669], ["O", 0.0878, 0.7848, 0.7539], ["Zr", 0.5884, 0.4944, 0.11], ["N", 0.2064, 0.322, 0.9786], ["Zr", 0.6348, 0.9935, 0.8333], ["Hf", 0.8822, 0.5954, 0.141], ["Zr", 0.3258, 0.6942, 0.0831], ["N", 0.7195, 0.9088, 0.9939], ["Zr", 0.0436, 0.3547, 0.8837], ["O", 0.0357, 0.2787, 0.1934], ["O", 0.2676, 0.5862, 0.2265], ["O", 0.0232, 0.5183, 0.778], ["Zr", 0.399, 0.6127, 0.3699], ["O", 0.1898, 0.5631, 0.0061], ["O", 0.9261, 0.7228, 0.9796], ["Zr", 0.4102, 0.3453, 0.6286], ["O", 0.4661, 0.7882, 0.9766], ["O", 0.3506, 0.8801, 0.7218], ["N", 0.7562, 0.1221, 0.7841], ["O", 0.2308, 0.6544, 0.4657], ["N", 0.5184, 0.4841, 0.2895], ["N", 0.2302, 0.373, 0.7086], ["Hf", 0.8471, 0.1155, 0.3342], ["N", 0.2531, 0.0925, 0.2585], ["N", 0.9573, 0.4578, 0.0334], ["Zr", 0.3721, 0.9346, 0.2864], ["O", 0.4432, 0.3321, 0.8274], ["O", 0.999, 0.6522, 0.5554], ["Zr", 0.5871, 0.1578, 0.1255], ["O", 0.5427, 0.7143, 0.4697], ["O", 0.0056, 0.2287, 0.7509], ["Zr", 0.6592, 0.3924, 0.3824], ["O", 0.0288, 0.165, 0.4485]]}, "run_times": ["r²SCAN and HSE06 on the channel's crystal in our DFT code (8 atoms): 44 s on 16 vCPUs (Intel Xeon).", "melt, quench and vibrations of the glass with PET-MAD, 6 runs (96 atoms): 1,234 to 2,062 s each on 4 vCPUs (AMD EPYC, Intel Xeon).", "r²SCAN relaxation of the glass in our DFT code, 6 runs (96 atoms): 210 to 703 s each on 16 vCPUs (AMD EPYC, Intel Xeon).", "levels of the glass in our DFT code, once with HSE06 and twice with dielectric-dependent PBE0, 6 runs (96 atoms): 245 to 537 s each on 16 vCPUs (AMD EPYC, Intel Xeon).", "melt and quench of the insulator on the channel with PET-MAD, 10 runs (228 atoms): 616 to 1,154 s each on 16 vCPUs (AMD EPYC, Intel Xeon).", "r²SCAN relaxation of the stack in our DFT code, 10 runs (228 atoms): 273 to 1,086 s each on 16 vCPUs (AMD EPYC, Intel Xeon)."]}